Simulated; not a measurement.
{"step": "NiCp(NO)* → Ni(cyclo[CCHCHCHCH])(NO)* + H*", "abbreviations": {"Cp": "cyclopentadienyl, C5H5"}, "face": "NiAl(110)", "about": "Part of a network of reactions for the thermal atomic layer deposition of NiAl on itself. The slab was cut from the crystal at rev-vdW-DF2's lattice (a = 2.881 Å), and is 6.2 Å thick, with its lowest 50% of atoms held and Al and Ni outermost. In rev-vdW-DF2 it had the lowest surface energy of 8 endings of 5 low-index faces that aren't polar, each in its smallest cell, at chemical potentials midway between those of the film's equilibria with its two neighbouring solids. In rev-vdW-DF2's tests of this slab with Cl, CO and an adatom, a finer k-mesh than the energies' moved an energy of adsorption by up to 0.02 eV (1.2%), a wider cell (where the site was the same) by 0.01 eV (1.1%), and more held layers by 0.04 eV (2.9%), where the percentages are of those energies' mean size.", "method": "Plane-wave PAW DFT in our DFT code. rev-vdW-DF2 made the structures and vibrations, from starts that learned potentials proposed, and r²SCAN+rVV10, optB88-vdW and RPBE are single points on those structures. optB88-vdW is close kin to rev-vdW-DF2, so their agreement shows little, and RPBE has no dispersion, so it binds large fragments too weakly. A star marks what is adsorbed. Each fragment is alone in its cell on a clean face, where a film that grows is crowded and rough. Energies are electronic, with no zero-point energy unless they say so. The slab is Al32Ni32, with its lowest 32 atoms held, in a cell of 0.94 nm² by 25 Å, with a dipole correction. Its k-mesh is 2×2 shifted for structures and 3×3 for energies, which are extrapolated from a Gaussian smearing of 0.2 eV. Each energy had a search for lower electronic states. rev-vdW-DF2's also tested for a magnet, and the other methods have spin only where it found one. Wavenumbers are with the slab held still, so by the reduced mass the stretch of a bond to one of its atoms is too low, by up to about half where that atom is much the lighter. Reactants and products are each at their lowest found, and apart, from runs that aren't among those timed here. For a metal complex that any cycle doses, a whole silane, H2, O2, O3 and N2O, that is only among the forms in which it lands from the gas. Free molecules and solids were relaxed in rev-vdW-DF2 too, in cells and meshes of their own, and each method has one cutoff for them and the slab. Atoms count as bonded within 1.22 times the sum of their covalent radii plus 0.1 Å, and hollows of different stacking aren't told apart.", "search": "The learned potential PET-MAD began 18 scans and 40 guesses with the bonds half made, and refined the lowest, which it also tried at 24 other places. Another learned potential climbed from 32 copies of the lowest tops. DFT tried 2 of the lowest paths, and a lower one may exist. Moves between sites and conformers are taken to be faster than the step. One calculator jumped between all these structures, which is the likely cause of any warning on its trajectory's energy.", "known_errors": ["Against 15 barriers of small molecules on Ru, Rh, Ir and NiAl, derived from measurements (three are those of functionals that match molecular beams, one of them RPBE), the mean absolute error was 0.41 eV (46% of the mean size) in rev-vdW-DF2, 0.50 (55%) in r²SCAN+rVV10, 0.35 (39%) in optB88-vdW and 0.16 (18%) in RPBE. On average rev-vdW-DF2 put the 7 from the gas 0.56 eV (77%) too low, the 5 splittings on the surface 0.29 eV (31%) too low and the 3 recombinations 0.28 eV (22%) too high. In rev-vdW-DF2, 29 differences between them of over 0.2 eV (0.87 on average) were 58% off, and 86% had the right sign. So rev-vdW-DF2 missed our pass mark (0.2 eV and 25%, with differences under 50% off and 85% right in sign). RPBE met it. Trends between faces are barely tested. No measured case had a halogen, a precursor or a large ligand, or was on Mo or a silicide.", "In all 26 whole reactions that were checked against tabulated enthalpies (of metal halides, carbonyls and RuO₄), all four methods put the way from the gaseous precursor to the film too far uphill, by a mean 1.6 to 1.9 eV a molecule (47% to 57% of the mean size). Their spread doesn't show this error, and how it's shared among the steps is unknown.", "A random 162 steps were searched again on PET-MAD alone, about three times as hard and from another seed. In rev-vdW-DF2 its top was over 0.1 eV lower (about 14% of a typical barrier) in 24, and that much higher in 11. Only 10 of the lower ones were converged saddles that lead to the products, and those were at most 0.5 eV lower.", "As a test of the program alone, VASP made r²SCAN+rVV10 single points on the same structures for 1099 steps of smaller fragments without spin. Its barriers differed from our DFT code's by a mean 0.004 eV (0.6% of their mean size), and by at most 0.03."], "outcome": "The top is a saddle that was converged on DFT's forces, with a negative curvature along its mode. DFT relaxations from its two sides gave the structures before and after it. Those could stop at 0.05 eV/Å, so either may be a shelf and no true minimum.", "top_above_the_reactants_eV": {"rev-vdW-DF2": 1.54, "r²SCAN+rVV10": 1.52, "optB88-vdW": 1.66, "RPBE": 1.88, "range": "0.36 eV, 22% of their mean size (0.14 eV without RPBE)"}, "top_above_the_free_molecule_eV": {"rev-vdW-DF2": -0.57, "r²SCAN+rVV10": -0.98, "optB88-vdW": -0.57, "RPBE": 1.3, "range": "2.28 eV, 267% of their mean size (0.41 eV without RPBE)", "signs": "differ, but only by RPBE's"}, "reaction_energy_eV": {"rev-vdW-DF2": 0.67, "r²SCAN+rVV10": 0.65, "optB88-vdW": 0.72, "RPBE": 0.89, "range": "0.24 eV, 33% of their mean size (0.07 eV without RPBE)", "signs": "agree"}, "rates": {"about": "By transition-state theory, at kT/h over the highest in free energy of the top and the two sides, with no tunnelling, diffusion or count of equivalent paths. Where two fragments meet, a constant is per site, and is to be multiplied by both coverages. The adsorbate's atoms vibrate harmonically on a rigid slab, with imaginary modes and those under 50 cm⁻¹ raised to that, which understates the entropy of what is loosely bound.", "°C": [200, 300, 400], "forward": {"rev-vdW-DF2_zero_point_change_to_the_top_eV": -0.21, "rev-vdW-DF2_prefactor_over_the_top_at_300_°C_per_s": "1.8e+12", "log10_rate_constant_per_s": {"rev-vdW-DF2": [-2.0, 0.6, 2.4], "r²SCAN+rVV10": [-1.8, 0.7, 2.5], "optB88-vdW": [-3.3, -0.5, 1.4], "RPBE": [-5.6, -2.4, -0.2], "range": [3.8, 3.1, 2.7], "range_without_RPBE": [1.5, 1.2, 1.1]}}, "backward": {"rev-vdW-DF2_zero_point_change_to_the_top_eV": -0.05, "rev-vdW-DF2_prefactor_over_the_top_at_300_°C_per_s": "1.0e+13", "log10_rate_constant_per_s": {"rev-vdW-DF2": [4.2, 5.8, 6.9], "r²SCAN+rVV10": [4.1, 5.7, 6.9], "optB88-vdW": [3.4, 5.1, 6.4], "RPBE": [2.9, 4.7, 6.0], "range": [1.3, 1.1, 0.9], "range_without_RPBE": [0.8, 0.7, 0.5]}}, "from_the_gas": {"about": "Of an ideal gas that is trapped at every collision, and then either leaves or takes this step, on 15 sites a nm².", "collisions_per_site_and_s_at_10_Pa": [6500.0, 5900.0, 5500.0], "log10_chance_per_collision": {"rev-vdW-DF2": [0.0, 0.0, -0.2], "r²SCAN+rVV10": [0.0, 0.0, 0.0], "optB88-vdW": [0.0, 0.0, -0.2], "RPBE": [-17.5, -15.3, -13.7], "range": [17.5, 15.3, 13.7], "range_without_RPBE": [0.0, 0.0, 0.2]}}}, "in_rev-vdW-DF2": {"apart": {"NiCp(NO)*": "Ni to 1 Al and 2 Ni; N to 2 Al and 1 Ni; O to 1 Al", "Ni(cyclo[CCHCHCHCH])(NO)*": "Ni to 1 Al and 2 Ni; C to 1 Al; N to 2 Al and 1 Ni; O to 1 Al", "H*": "H to 1 Al and 2 Ni"}, "along_the_path": {"before": {"eV_against_the_top_on_the_structures_mesh": -1.5, "parting_C2–H3_Å": 1.09, "bonded": "Ni to 1 Al and 1 Ni; N to 1 Al and 1 Ni; O to 1 Al and 1 Ni"}, "top": {"eV_against_the_top_on_the_structures_mesh": 0.0, "parting_C2–H3_Å": 1.69, "bonded": "Ni to 1 Al and 1 Ni; C to 1 Ni; H to 1 Ni; N to 1 Al and 1 Ni; O to 1 Al and 1 Ni"}, "after": {"eV_against_the_top_on_the_structures_mesh": -0.26, "parting_C2–H3_Å": 2.39, "bonded": "Ni to 1 Al and 1 Ni; C to 1 Ni; H to 1 Al and 2 Ni; N to 1 Al and 1 Ni; O to 1 Al and 1 Ni"}}, "at_the_top": {"bonds_to_the_slab_Å": {"Ni1–Ni(s)": [2.32], "Ni1–Al(s)": [2.52], "C2–Ni(s)": [2.01], "H3–Ni(s)": [1.58], "N12–Ni(s)": [1.9], "N12–Al(s)": [1.91], "O13–Al(s)": [1.9], "O13–Ni(s)": [2.02]}, "own_bonds_Å": {"Ni1–C2": 2.05, "Ni1–C4": 2.21, "C2–C4": 1.45, "Ni1–C6": 2.18, "C4–C6": 1.41, "Ni1–C8": 2.1, "C6–C8": 1.44, "Ni1–C10": 2.06, "C2–C10": 1.45, "C8–C10": 1.43, "Ni1–N12": 1.86, "N12–O13": 1.49}, "bader_charge_e": -2.09, "bader_charges_e": {"Ni1": 0.28, "C2": -0.28, "C4": -0.11, "C6": -0.09, "C8": -0.1, "C10": -0.13, "N12": -0.88, "O13": -0.92}, "work_function_eV": {"clean": 4.89, "with_it": 4.25}, "d_band_centre_of_the_bonded_atoms_when_clean_eV": -1.53, "largest_move_of_a_slab_atom_Å": 0.39, "wavenumbers_cm-1": "972i 64 97 124 152 162 212 260 304 317 347 392 404 422 493 556 592 635 686 766 782 806 810 847 870 986 1024 1037 1099 1154 1262 1300 1375 1382 1452 3088 3094 3129 3142", "structure_Å": "Ni1 0.00 0.00 1.88; C2 -0.74 -1.90 2.05; H3 -1.48 -3.09 1.10; C4 0.50 -1.95 2.79; H5 1.35 -2.60 2.58; C6 0.46 -0.95 3.79; H7 1.28 -0.69 4.47; C8 -0.84 -0.34 3.77; H9 -1.19 0.43 4.45; C10 -1.60 -0.96 2.75; H11 -2.64 -0.75 2.52; N12 0.96 1.39 1.11; O13 2.43 1.57 1.28; Al(s) -1.69 0.39 0.05; Ni(s) 0.81 0.10 -0.29; Ni(s) -0.80 -2.12 0.05; Al(s) 0.09 2.75 0.08; Al(s) 3.36 0.40 0.11; Ni(s) 2.81 3.00 -0.09"}}, "run_times": ["a search for a fragment's poses with the learned potential PET-MAD (77 atoms): 997 s on 16 vCPUs (AMD EPYC).", "a search for a step's saddles with the learned potential PET-MAD (77 atoms): 811 s on 16 vCPUs (AMD EPYC).", "rev-vdW-DF2 search for a saddle and its ends in our DFT code, with the learned potential PET-MAD choosing the steps (77 atoms): 621 s on 16 vCPUs (AMD EPYC).", "rev-vdW-DF2 relaxation of a slab in our DFT code (64 atoms): 23 s on 16 vCPUs (AMD EPYC).", "rev-vdW-DF2 single point on a slab in our DFT code, with a search for lower electronic states, 3 runs (64 to 77 atoms): 12 to 173 s each on 16 vCPUs (AMD EPYC).", "r²SCAN+rVV10 single point on a slab in our DFT code, with a search for lower electronic states, 2 runs (64 to 77 atoms): 68 to 82 s each on 16 vCPUs (AMD EPYC).", "optB88-vdW single point on a slab in our DFT code, with a search for lower electronic states, 2 runs (64 to 77 atoms): 25 to 50 s each on 16 vCPUs (AMD EPYC).", "RPBE single point on a slab in our DFT code, with a search for lower electronic states, 2 runs (64 to 77 atoms): 17 to 46 s each on 16 vCPUs (AMD EPYC).", "searches for saddles and their ends with a learned potential, and not DFT (77 atoms): 25 s on one shared H100.", "rev-vdW-DF2 force constants of an adsorbate by finite differences in our DFT code, 3 runs (77 atoms): 194 to 317 s each on 16 vCPUs (AMD EPYC)."]}